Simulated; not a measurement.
{"formula": "VSiAs", "space_group": "P4/nmm", "property": "orbital make-up of the electronic states", "method": {"name": "r²SCAN, with Löwdin's projections of the states", "program": "our DFT code", "known_error": "In our tests on 61 crystals, our DFT code and VASP agreed within 0.05 eV on a centre and 1 point on a share nine times in ten, but another choice of orbitals often changes a share by 10 to 60% of itself, and typically moves a centre by 0.1 eV, or by 0.3 for an early metal's d and 0.7 for a metal's p."}, "notes": ["Our DFT code projects the states on free atoms' orbitals, made orthogonal by Löwdin's method, and our own script averages over energy, so counts and shares are approximate.", "A shell's centre is the mean energy of the middle 80% of its filled states, over all its element's atoms, and its marks are the means around their 10% and 90% points. Its count includes its share of the bonds, so a formally empty shell has one too.", "Energies are from the Fermi level, and states are counted down to −17 eV. A shell may have gaps between its marks, so its centre is a mean and needn't be a level. Weight in a distant band can pull a mark far out, and the centre too.", "Densities of states are of both spins, and are converged to about 5%, except beside narrow peaks and in dips. Those at the Fermi level are averaged over about 0.1 eV, so beside a steep edge they take in its tail.", "The rest of the states lies in shells that aren't named, such as most elements' outer s, or in no orbital, as between the atoms. Most metals' empty p shells aren't projected on, so their neighbours' counts and shares take in part of that weight."], "structure": {"origin_choice": 2, "cell": {"a": 3.389, "c": 7.442}, "sites": [["V", "2c", 0.25, 0.25, 0.2529], ["Si", "2a", 0.75, 0.25, 0], ["As", "2c", 0.25, 0.25, 0.6149]], "relaxed_in": "r²SCAN", "starting_structure": "a calculated one, made by putting other elements into a structure from the Materials Project or the Crystallography Open Database and relaxing it with the learned potential PET-OMat"}, "values": {"filled_shells": {"V 3d": {"electrons_per_atom": 4.1, "centre_eV": -2.2, "lower_mark_eV": -5.8, "upper_mark_eV": -0.6}, "Si 3p": {"electrons_per_atom": 2.8, "centre_eV": -4.88, "lower_mark_eV": null, "upper_mark_eV": -1.8}, "As 4s": {"electrons_per_atom": 1.7, "centre_eV": -11.4, "lower_mark_eV": -13.7, "upper_mark_eV": -6.7}, "As 4p": {"electrons_per_atom": 3.5, "centre_eV": -3.9, "lower_mark_eV": -7.6, "upper_mark_eV": -1.6}}, "states_at_the_fermi_level_per_eV_per_atom": 0.16, "mean_states_per_eV_per_atom_in_ranges_from_the_fermi_level": {"−1.5 to 0 eV": 0.4, "−0.3 to 0 eV": 0.24, "0 to 0.3 eV": 0.17, "0 to 1.5 eV": 0.68}, "shares_at_the_fermi_level_percent": {"V 3d": 76, "As 4p": 12, "Si 3p": 4, "As 4s": 2, "the rest": 6}, "states_at_the_fermi_level_per_eV_per_atom_of_its_element": {"V 3d": 0.37, "Si 3p": 0.021, "As 4s": 0.009, "As 4p": 0.057}}, "ground_state": {"method": "r²SCAN", "program": "our DFT code", "energy_above_hull_meV_per_atom": 16, "magnetic_order": "none"}, "notes_on_the_results": {"notes": ["Part of Si 3p lies far down, among the s bands, which pull its lower mark down to −10.6 eV, so that isn't given as a value.", "Within 1.5 eV of the Fermi level the density of states, per eV and atom and averaged over about 0.1 eV, is highest (1.52) at +1.25 eV. Within 1.5 eV of the Fermi level it is lowest (0.16) at −0.05 eV."]}, "run_times": {"this_property": ["Our DFT code, r²SCAN single point with density of states (6 atoms, 605 k-points, 3,249-point k-mesh for the density of states): 23 s on 4 vCPUs (AMD EPYC)."]}}